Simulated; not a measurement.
{"subject": "Diffusion of one Re adatom on monolayer MoSe₂", "series": ["Adatoms on monolayer MoSe₂, in which the adatom changes", "Re adatoms on free-standing monolayers, in which the monolayer changes"], "substrate": "The cell has Mo₁₆Se₃₂ and one adatom, in 13.22 × 13.22 Å at 60°, and is 18.8 Å high. The sheet is free-standing, with no atom held, and its unstrained r²SCAN+rVV10 lattice constant is 3.304 Å. The clean slab was relaxed in each semilocal method, also from one random shake, which found nothing lower by over 0.02 eV.", "method": {"r²SCAN+rVV10": "Plane-wave PAW in the DFT code, with a cutoff of 450 eV (the middle of a smooth one), 2 × 2 k-points centred on Γ, Gaussian smearing of 0.01 eV extrapolated to zero, and a dipole correction. Spin is collinear, with a free moment. Each site and saddle is converged to 0.03 eV/Å on DFT's own forces, and each saddle's DFT curvature along its path is negative or nearly zero, unless a doubt says otherwise. Forces had an SCF tolerance of 1e-6 eV an atom, which is looser than the default. Each energy had the default, and the program's search for lower electronic states. Its search took in a site that another search had found, and that proved lower in this method.", "rev-vdW-DF2": "Converged in the same way at its own lattice constant (-0.0%), with a cutoff of 420 eV. r²SCAN+rVV10's points didn't give its barriers, so it had a search of its own, from those paths.", "PBEsol": "Converged in the same way at its own lattice constant (-1.1%), with a cutoff of 420 eV. r²SCAN+rVV10's points didn't give its barriers, so it had a search of its own, from those paths.", "HSE06+D3(BJ)": "Single points on r²SCAN+rVV10's structures, at 420 eV, with the search for lower electronic states. D3 has its published weights, under which its coefficients can jump along a path, so the barriers are HSE06's without it. Only each route's highest saddle was repeated.", "search": "The learned potential PET-MAD-S v1.6.0 and then PET-OMat-S v1.0.0, corrected to this case's 28 r²SCAN+rVV10 points, proposed the structures. From 7 unlike places it found 2 sites and traced 2 paths between sites. Exchange with the surface's atoms isn't covered. Every energy here is DFT's, but which sites a saddle joins, and the stability of each point in other directions, rest on that corrected potential.", "left_out": "The energies have no zero-point or thermal part, and no spin–orbit coupling. The cell is neutral, and the surface has no defects but those named."}, "known_errors": ["Against 87 measured barriers on flat faces, mostly of metals, r²SCAN+rVV10's median error is 26% (0.08 eV), more often too high than too low, which misses our mark of 20%. Between cases that share an adatom or a substrate and differ by over 0.1 eV, it has the right order in 169 of 186 pairs, with a mean error of 47% of the mean difference. The measurements have errors too, and those of different laboratories sometimes differ severalfold. Only 9 of them aren't on metals (Ge(001), Si(001), TiO2(110), graphene), and there the median error is 31% (0.09 eV), or 26% in PBEsol.", "Against 26 measured adsorption energies of metal atoms, nearly all on metals, r²SCAN+rVV10's median error is 26% (0.53 eV; always guessing the measured median gives 15%), and it binds too strongly in 21. That misses our mark of 10%.", "A harder search from other starts, begun on another potential, was made for 10 random cases of this sort. It changed 1 of 8 barriers by over 0.03 eV (+0.03 eV), and 1 more had a value in only one of the searches. Rearranged structures are only met by chance, and it met one over 0.1 eV below the usual search's lowest in none of those cases. In one its lowest site was 0.4 eV (15%) higher.", "In 5 random cases on sheets, a wider cell changed barriers by a mean of 0.01 eV (2% of their mean size) and at most 0.02 eV, and adsorption energies by a mean of 0.03 eV (1% of their mean size) and at most 0.08 eV. In 1 case the larger cell gave no barrier."], "meanings": "An adsorption energy is from the clean slab and the free atom, and is negative where the atom binds. A barrier for hopping is the highest saddle on the lowest route that was found from the adatom's lowest site to a copy of it, less that site's energy. A structure counts as rearranged, and not as a site, if an atom of the slab has left its place, or if the adatom lies over 2 Å below where it would touch the slab from above (by covalent radii).", "doubts": ["Some of these results are doubtful; see the notes after them."], "energies_eV": {"barrier for hopping, in the easiest direction": {"r²SCAN+rVV10": 0.613, "rev-vdW-DF2": 0.901, "PBEsol": 1.195, "HSE06": 0.336}, "adsorption energy": {"r²SCAN+rVV10": -1.281, "rev-vdW-DF2": -1.381, "PBEsol": -1.938, "HSE06+D3(BJ)": -1.232}, "adsorption energy in the rearranged structure": {"r²SCAN+rVV10": -3.554}}, "agreement_between_methods": ["The barrier for hopping spans 0.859 eV among these 4 methods, or 113% of their mean size.", "The adsorption energy spans 0.706 eV among these 4 methods, or 48% of their mean size.", "They agree on the sign of each energy that more than one of them gives."], "rates_per_second": {"about": "At 25, 100, 250 and 400 °C, for crossing one copy of that saddle from the site that its barrier counts from, by transition-state theory with no tunnelling or recrossing. Every method takes r²SCAN+rVV10's prefactors, which treat the adatom alone, on a held slab, as a quantum harmonic oscillator. The prefactors haven't been checked against measurements, and an error of 0.1 eV in a barrier changes a rate 49-fold at 25 °C and 5.6-fold at 400 °C.", "hopping, in the easiest direction": {"prefactor": "2.8e13, 2.7e13, 2.7e13, 2.7e13 (from vibrations of 3.8, 4.1 and 4.8 THz at the site, and 1.5 and 1.9 THz across the saddle)", "r²SCAN+rVV10": "1.2e3, 1.4e5, 3.3e7, 6.9e8", "rev-vdW-DF2": "1.6e-2, 1.9e1, 5.6e4, 4.8e6", "PBEsol": "1.8e-7, 2.0e-3, 8.3e1, 3.0e4", "HSE06": "5.8e7, 7.9e8, 1.6e10, 8.1e10", "fastest_over_slowest": "3.3e14, 4.0e11, 1.9e8, 2.7e6"}}, "routes_in_r²SCAN+rVV10": {"barrier for hopping, in the easiest direction": "Routes of this height span the whole plane. On the corrected potential one of them has 2 moves, of 2.0 and 2.2 Å, and advances by (3.3, 0.0) Å."}, "sites_and_saddles_in_r²SCAN+rVV10": {"lowest site": {"place": "the site above Mo", "nearest_neighbours_A": "1 Se at 2.32, 2 Se at 2.37, 1 Mo at 2.66", "height_over_the_clean_slab's_outermost_atom_A": 1.07, "most_displaced_atom_of_the_slab": "Se, by 0.54 Å", "adatom's_Hirshfeld_moment_muB": 1.95, "cell's_moment_muB": 3.0, "highest_filled_and_lowest_empty_level_at_the_sampled_k_points_from_the_vacuum_eV": {"r²SCAN+rVV10": [-4.72, -4.12], "HSE06+D3(BJ)": [-4.85, -3.78]}, "atoms_around_the_adatom_A": "Re 0.00 0.00 0.00; Se 0.01 -2.20 -0.75; Se -1.79 1.23 -0.95; Se 1.80 1.22 -0.95; Mo 0.00 0.22 -2.66; Se -3.32 -1.77 -1.05; Se 3.33 -1.77 -1.05; Se 0.00 3.99 -1.09; Mo -1.67 -2.74 -2.68; Mo 1.68 -2.74 -2.68"}, "saddle of the hop": {"energy_over_the_lowest_site_eV": 0.613, "place": "0.7 Å from a hexagon's centre", "nearest_neighbours_A": "1 Se at 2.69, 1 Se at 2.70", "height_over_the_clean_slab's_outermost_atom_A": 2.13, "most_displaced_atom_of_the_slab": "Se, by 0.04 Å", "adatom's_Bader_charge_e": 0.34, "adatom's_Hirshfeld_moment_muB": 4.76, "cell's_moment_muB": 5.0, "highest_filled_and_lowest_empty_level_at_the_sampled_k_points_from_the_vacuum_eV": {"r²SCAN+rVV10": [-4.26, -3.81], "HSE06+D3(BJ)": [-4.25, -3.61]}, "adatom's_rough_share_of_the_motion_along_the_path": 0.96, "atoms_around_the_adatom_A": "Re 0.00 0.00 0.00; Se 0.65 1.54 -2.11; Se -1.01 -1.33 -2.11; Se 2.26 -1.30 -2.09; Se -2.69 1.55 -2.11; Mo -1.03 0.59 -3.76"}, "other site 1": {"energy_over_the_lowest_site_eV": 0.564, "place": "a hexagon's centre", "nearest_neighbours_A": "1 Se at 2.79, 2 Se at 2.80", "height_over_the_clean_slab's_outermost_atom_A": 2.09, "most_displaced_atom_of_the_slab": "Se, by 0.03 Å", "adatom's_Bader_charge_e": 0.38, "adatom's_Hirshfeld_moment_muB": 4.82, "cell's_moment_muB": 5.0, "highest_filled_and_lowest_empty_level_at_the_sampled_k_points_from_the_vacuum_eV": {"r²SCAN+rVV10": [-4.19, -3.79]}, "atoms_around_the_adatom_A": "Re 0.00 0.00 0.00; Se 0.00 1.89 -2.06; Se 1.64 -0.95 -2.06; Se -1.64 -0.95 -2.06; Mo 1.65 0.95 -3.73; Mo 0.00 -1.91 -3.73; Mo -1.66 0.95 -3.73"}, "rearranged structure": {"energy_over_the_lowest_site_eV": -2.273, "nearest_neighbours_A": "1 Se at 2.25, 2 Mo at 2.48, 1 Mo at 2.54", "height_over_the_clean_slab's_outermost_atom_A": -0.38, "most_displaced_atom_of_the_slab": "Se, by 1.87 Å, with its neighbours 1 Re at 2.25 Å", "adatom's_Bader_charge_e": 0.29, "adatom's_Hirshfeld_moment_muB": 0.43, "cell's_moment_muB": 1.0, "highest_filled_and_lowest_empty_level_at_the_sampled_k_points_from_the_vacuum_eV": {"r²SCAN+rVV10": [-5.19, -4.7]}, "atoms_around_the_adatom_A": "Re 0.00 0.00 0.00; Se -0.15 -0.09 2.25; Mo -0.26 2.05 -1.37; Mo 1.65 -1.25 -1.37; Mo -1.90 -1.10 -1.28; Se -0.14 -0.08 -2.80; Se 3.13 -0.16 0.36; Se 1.43 2.79 0.36; Se -1.87 2.81 0.36; Se 1.50 -3.03 0.36; Se -3.48 -0.09 0.37; Se -1.82 -2.97 0.37; Mo 3.07 1.77 -1.29; Mo -3.48 1.82 -1.31; Mo -0.17 -3.93 -1.31"}}, "in_the_other_searches": {"rev-vdW-DF2": {"lowest site": {"place": "the site above Mo", "nearest_neighbours_A": "1 Se at 2.32, 2 Se at 2.38, 1 Mo at 2.67", "size_of_the_adatom's_moment_muB": 1.82}, "saddle of the easiest hop": {"place": "0.7 Å from a hexagon's centre", "nearest_neighbours_A": "2 Se at 2.77", "size_of_the_adatom's_moment_muB": 4.64}}, "PBEsol": {"lowest site": {"place": "the site above Mo", "nearest_neighbours_A": "2 Se at 2.33, 1 Se at 2.36, 1 Mo at 2.68", "size_of_the_adatom's_moment_muB": 1.83}, "saddle of the easiest hop": {"place": "0.6 Å from a hexagon's centre", "nearest_neighbours_A": "2 Se at 2.59", "size_of_the_adatom's_moment_muB": 4.39}}}, "clean_surface": {"band_edges_on_a_Γ_centred_3x3_mesh_from_the_vacuum_eV": {"r²SCAN+rVV10": [-5.58, -4.01], "HSE06+D3(BJ)": [-5.72, -3.81]}, "the_same_at_the_k_points_of_the_adatom's_runs,_which_can_miss_the_edges": {"r²SCAN+rVV10": [-5.69, -3.86], "HSE06+D3(BJ)": [-5.86, -3.64]}}, "free_atom": {"moment_muB": {"r²SCAN+rVV10": 5.0, "rev-vdW-DF2": 5.0, "PBEsol": 5.0, "HSE06+D3(BJ)": 5.0}}, "notes_on_the_results": {"doubts": ["In rev-vdW-DF2 another search's lowest site relaxed into a rearranged structure, 1.13 eV under its own. So its barriers are those of a metastable adatom.", "In PBEsol another search's lowest site relaxed into a rearranged structure, 1.12 eV under its own. So its barriers are those of a metastable adatom.", "rev-vdW-DF2 converged on a lower minimum than the one given, which the search's last paths don't include, so it may have missed a lower site.", "The search met a structure in which the atom has gone beneath the surface, or displaced or reacted with its atoms, and which is 2.27 eV lower in r²SCAN+rVV10, 2.45 eV lower in rev-vdW-DF2 and 2.40 eV lower in PBEsol. So any barriers are those of a metastable adatom, and the barrier to that structure, which wasn't calculated, may be lower.", "In r²SCAN+rVV10, rev-vdW-DF2, PBEsol and HSE06+D3(BJ) the spin differs between a site and its saddle. The barrier assumes that it changes freely, and a crossing of the two states elsewhere on the path could lie higher."]}, "run_times": ["r²SCAN+rVV10 scan of a sheet's lattice constant in the DFT code (3 atoms): 17 s on 8 vCPUs (AMD EPYC).", "r²SCAN+rVV10 relaxation of a clean slab (48 atoms): 177 s on 16 vCPUs (AMD EPYC).", "search for sites and paths on the learned potential PET-MAD-S v1.6.0 (49 atoms): 104 s on 8 vCPUs (Intel Xeon).", "r²SCAN+rVV10 single points that steer the search in the DFT code, 6 runs (49 atoms): 14 to 26 s each on one H100.", "search for sites and paths on the learned potential PET-OMat-S v1.0.0, corrected to the DFT points so far, 10 runs (49 atoms): 94 to 150 s each on 8 vCPUs (AMD EPYC, Intel Xeon).", "r²SCAN+rVV10 points that settle a minimum, and its search for lower states, in the DFT code, 3 runs (49 atoms): 29 to 60 s each on one H100.", "r²SCAN+rVV10 points that settle a saddle, and its search for lower states, in the DFT code (49 atoms): 50 s on one H100.", "r²SCAN+rVV10 single point of a clean slab, with the search for lower states, in the DFT code (48 atoms): 176 s on 16 vCPUs (AMD EPYC).", "r²SCAN+rVV10 states of a free atom in the DFT code (1 atoms): 34 s on 8 vCPUs (AMD EPYC).", "r²SCAN+rVV10 single point of a clean slab, for its band edges, in the DFT code (48 atoms): 9 s on one H200.", "r²SCAN+rVV10 single points for the adatom's vibrations in the DFT code, 3 runs (49 atoms): 22 to 28 s each on one H100.", "rev-vdW-DF2 scan of a sheet's lattice constant in the DFT code (3 atoms): 22 s on 8 vCPUs (AMD EPYC).", "rev-vdW-DF2 relaxation of a clean slab, 2 runs (48 atoms): 13 to 74 s each on 16 vCPUs (AMD EPYC).", "rev-vdW-DF2 single point of a clean slab, with the search for lower states, in the DFT code (48 atoms): 49 s on 16 vCPUs (AMD EPYC).", "rev-vdW-DF2 states of a free atom in the DFT code (1 atoms): 17 s on 8 vCPUs (AMD EPYC).", "rev-vdW-DF2 points that settle a minimum, and its search for lower states, in the DFT code, 6 runs (49 atoms): 28 to 76 s each on one H100.", "rev-vdW-DF2 points that settle a saddle, and its search for lower states, in the DFT code (49 atoms): 33 s on one H100.", "PBEsol scan of a sheet's lattice constant in the DFT code (3 atoms): 14 s on 8 vCPUs (AMD EPYC).", "PBEsol relaxation of a clean slab, 2 runs (48 atoms): 9 to 67 s each on 16 vCPUs (AMD EPYC).", "PBEsol single point of a clean slab, with the search for lower states, in the DFT code (48 atoms): 39 s on 16 vCPUs (AMD EPYC).", "PBEsol states of a free atom in the DFT code (1 atoms): 11 s on 8 vCPUs (AMD EPYC).", "PBEsol points that settle a minimum, and its search for lower states, in the DFT code, 6 runs (49 atoms): 36 to 105 s each on one H100.", "PBEsol points that settle a saddle, and its search for lower states, in the DFT code (49 atoms): 37 s on one H100.", "HSE06+D3(BJ) single point of a clean slab, with the search for lower states, in the DFT code (48 atoms): 41 s on one H200.", "HSE06+D3(BJ) states of a free atom in the DFT code (1 atoms): 40 s on 8 vCPUs (AMD EPYC 9755).", "HSE06+D3(BJ) single point of a clean slab, for its band edges, in the DFT code (48 atoms): 15 s on one H200.", "HSE06+D3(BJ) single points, with the search for lower states, in the DFT code, 2 runs (49 atoms): 107 to 113 s each on one H100.", "rev-vdW-DF2 single points that steer the search in the DFT code, 4 runs (49 atoms): 16 to 26 s each on one H100.", "PBEsol single points that steer the search in the DFT code, 3 runs (49 atoms): 16 to 34 s each on one H100."]}